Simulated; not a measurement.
{"step": "CHCHCCHCHCHCC* → CHCHCCCHCHCC* + H*", "face": "Rh(100)", "about": "Part of a network of reactions for the thermal atomic layer deposition of Rh on itself. The slab was cut from the crystal at rev-vdW-DF2's lattice (a = 3.811 Å), and is 7.6 Å thick, with its lowest 60% of atoms held. In rev-vdW-DF2 its surface energy is 14% above that of the lowest face that was tried, (111). In rev-vdW-DF2's tests of this slab with Cl, CO and an adatom, a finer k-mesh than the energies' moved an energy of adsorption by up to 0.01 eV (0.6%), a wider cell (where the site was the same) by 0.007 eV (0.4%), and more held layers by 0.02 eV (1.1%), where the percentages are of those energies' mean size.", "method": "Plane-wave PAW DFT in our DFT code. rev-vdW-DF2 made the structures and vibrations, from starts that learned potentials proposed, and r²SCAN+rVV10, optB88-vdW and RPBE are single points on those structures. optB88-vdW is close kin to rev-vdW-DF2, so their agreement shows little, and RPBE has no dispersion, so it binds large fragments too weakly. A star marks what is adsorbed. Each fragment is alone in its cell on a clean face, where a film that grows is crowded and rough. Energies are electronic, with no zero-point energy unless they say so. The slab is Rh80, with its lowest 48 atoms held, in a cell of 1.16 nm² by 25 Å, with a dipole correction. Its k-mesh is 2×2 shifted for structures and 3×3 for energies, which are extrapolated from a Gaussian smearing of 0.2 eV. Each energy had a search for lower electronic states. rev-vdW-DF2's also tested for a magnet, and the other methods have spin only where it found one. Wavenumbers are with the slab held still, so by the reduced mass the stretch of a bond to one of its atoms is too low, by up to about half where that atom is much the lighter. Reactants and products are each at their lowest found, and apart, from runs that aren't among those timed here. Atoms count as bonded within 1.22 times the sum of their covalent radii plus 0.1 Å, and hollows of different stacking aren't told apart.", "search": "The learned potential PET-MAD began 18 scans and 40 guesses with the bonds half made, and refined the lowest, which it also tried at 24 other places. Another learned potential climbed from 32 copies of the lowest tops. DFT tried 4 of the lowest paths, and a lower one may exist. Moves between sites and conformers are taken to be faster than the step. One calculator jumped between all these structures, which is the likely cause of any warning on its trajectory's energy.", "known_errors": ["Against 15 barriers of small molecules on Ru, Rh, Ir and NiAl, derived from measurements (three are those of functionals that match molecular beams, one of them RPBE), the mean absolute error was 0.41 eV (46% of the mean size) in rev-vdW-DF2, 0.50 (55%) in r²SCAN+rVV10, 0.35 (39%) in optB88-vdW and 0.16 (18%) in RPBE. On average rev-vdW-DF2 put the 7 from the gas 0.56 eV (77%) too low, the 5 splittings on the surface 0.29 eV (31%) too low and the 3 recombinations 0.28 eV (22%) too high. In rev-vdW-DF2, 29 differences between them of over 0.2 eV (0.87 on average) were 58% off, and 86% had the right sign. So rev-vdW-DF2 missed our pass mark (0.2 eV and 25%, with differences under 50% off and 85% right in sign). RPBE met it. Trends between faces are barely tested. No measured case had a halogen, a precursor or a large ligand, or was on Mo or a silicide.", "A random 162 steps were searched again on PET-MAD alone, about three times as hard and from another seed. In rev-vdW-DF2 its top was over 0.1 eV lower (about 14% of a typical barrier) in 24, and that much higher in 11. Only 10 of the lower ones were converged saddles that lead to the products, and those were at most 0.5 eV lower.", "As a test of the program alone, VASP made r²SCAN+rVV10 single points on the same structures for 1099 steps of smaller fragments without spin. Its barriers differed from our DFT code's by a mean 0.004 eV (0.6% of their mean size), and by at most 0.03."], "outcome": "The top is a saddle that was converged on DFT's forces, with a negative curvature along its mode. DFT relaxations from its two sides gave the structures before and after it. Those could stop at 0.05 eV/Å, so either may be a shelf and no true minimum.", "top_above_the_reactants_eV": {"rev-vdW-DF2": 1.15, "r²SCAN+rVV10": 1.25, "optB88-vdW": 1.19, "RPBE": 1.03, "range": "0.22 eV, 19% of their mean size (0.10 eV without RPBE)"}, "reaction_energy_eV": {"rev-vdW-DF2": 0.24, "r²SCAN+rVV10": 0.26, "optB88-vdW": 0.28, "RPBE": 0.16, "range": "0.12 eV, 51% of their mean size (0.04 eV without RPBE)", "signs": "agree"}, "rates": {"about": "By transition-state theory, at kT/h over the highest in free energy of the top and the two sides, with no tunnelling, diffusion or count of equivalent paths. Where two fragments meet, a constant is per site, and is to be multiplied by both coverages. The adsorbate's atoms vibrate harmonically on a rigid slab, with imaginary modes and those under 50 cm⁻¹ raised to that, which understates the entropy of what is loosely bound.", "°C": [200, 300, 400], "forward": {"rev-vdW-DF2_zero_point_change_to_the_top_eV": -0.21, "rev-vdW-DF2_prefactor_over_the_top_at_300_°C_per_s": "3.4e+13", "log10_rate_constant_per_s": {"rev-vdW-DF2": [3.4, 5.3, 6.6], "r²SCAN+rVV10": [2.4, 4.4, 5.9], "optB88-vdW": [2.9, 4.9, 6.3], "RPBE": [4.7, 6.3, 7.5], "range": [2.3, 1.9, 1.6], "range_without_RPBE": [1.0, 0.9, 0.7]}}, "backward": {"rev-vdW-DF2_zero_point_change_to_the_top_eV": -0.01, "rev-vdW-DF2_prefactor_over_the_top_at_300_°C_per_s": "6.7e+12", "log10_rate_constant_per_s": {"rev-vdW-DF2": [3.2, 4.9, 6.1], "r²SCAN+rVV10": [2.4, 4.3, 5.6], "optB88-vdW": [3.1, 4.8, 6.1], "RPBE": [3.6, 5.2, 6.4], "range": [1.2, 0.9, 0.8], "range_without_RPBE": [0.8, 0.6, 0.5]}}}, "in_rev-vdW-DF2": {"apart": {"CHCHCCHCHCHCC*": "C to 4 Rh; C to 2 Rh (×3); C to 1 Rh (×4)", "CHCHCCCHCHCC*": "C to 4 Rh; C to 2 Rh (×4); C to 1 Rh", "H*": "H to 2 Rh"}, "along_the_path": {"before": {"eV_against_the_top_on_the_structures_mesh": -0.09, "parting_C7–H8_Å": 1.2, "bonded": "C to 4 Rh; C to 2 Rh (×4); H to 1 Rh; C to 1 Rh"}, "top": {"eV_against_the_top_on_the_structures_mesh": 0.0, "parting_C7–H8_Å": 1.49, "bonded": "C to 4 Rh; C to 2 Rh (×4); H to 1 Rh; C to 1 Rh"}, "after": {"eV_against_the_top_on_the_structures_mesh": -0.87, "parting_C7–H8_Å": 2.96, "bonded": "C to 4 Rh; C to 2 Rh (×4); H to 2 Rh; C to 1 Rh"}}, "at_the_top": {"bonds_to_the_slab_Å": {"C1–Rh(s)": [1.97, 2.04, 2.25, 2.39], "C2–Rh(s)": [2.06, 2.14], "C7–Rh(s)": [2.12, 2.26], "H8–Rh(s)": [1.63], "C9–Rh(s)": [2.0, 2.07], "C10–Rh(s)": [2.28], "C12–Rh(s)": [2.07, 2.08]}, "own_bonds_Å": {"C1–C2": 1.37, "C2–C3": 1.44, "C3–C5": 1.36, "C5–C7": 1.48, "C7–C9": 1.46, "C9–C10": 1.43, "C10–C12": 1.46}, "bader_charge_e": -0.94, "bader_charges_e": {"C1": -0.32, "C2": -0.23, "C3": 0.03, "C5": 0.01, "C7": -0.15, "C9": -0.21, "C10": -0.05, "C12": -0.23}, "work_function_eV": {"clean": 5.37, "with_it": 4.61}, "d_band_centre_of_the_bonded_atoms_when_clean_eV": -1.69, "largest_move_of_a_slab_atom_Å": 0.16, "wavenumbers_cm-1": "708i 140 176 211 244 257 325 336 342 378 385 405 455 462 519 549 570 625 681 740 749 839 855 899 931 1000 1088 1121 1139 1223 1304 1359 1457 1514 1783 2930 2970 3046 3076", "structure_Å": "C1 0.00 0.00 1.04; C2 -1.21 0.17 1.67; C3 -1.79 0.53 2.94; H4 -1.52 -0.02 3.84; C5 -2.61 1.61 2.94; H6 -3.04 2.01 3.87; C7 -2.93 2.25 1.64; H8 -4.34 1.80 1.68; C9 -2.89 3.69 1.41; C10 -3.42 4.88 2.00; H11 -4.06 4.80 2.90; C12 -3.03 6.23 1.59; H13 -3.11 6.99 2.39; Rh(s) -1.63 -1.25 0.12; Rh(s) -1.66 1.47 0.14; Rh(s) 1.13 -1.29 0.08; Rh(s) 1.08 1.43 0.07; Rh(s) -4.35 1.46 0.09; Rh(s) -4.40 4.17 0.07; Rh(s) -1.54 4.09 0.00; Rh(s) -4.30 6.83 0.06; Rh(s) -1.66 6.77 0.13"}}, "run_times": ["a search for a fragment's poses with the learned potential PET-MAD (93 atoms): 1,097 s on 16 vCPUs (Intel Xeon).", "a search for a step's saddles with the learned potential PET-MAD (93 atoms): 1,230 s on 16 vCPUs (AMD EPYC).", "rev-vdW-DF2 search for a saddle and its ends in our DFT code, with the learned potential PET-MAD choosing the steps, 2 runs (93 atoms): 808 to 869 s each on 16 vCPUs (AMD EPYC, Intel Xeon).", "rev-vdW-DF2 relaxation of a slab in our DFT code (80 atoms): 67 s on 16 vCPUs (Intel Xeon).", "rev-vdW-DF2 single point on a slab in our DFT code, with a search for lower electronic states, 3 runs (80 to 93 atoms): 36 to 1,172 s each on 16 vCPUs (AMD EPYC).", "r²SCAN+rVV10 single point on a slab in our DFT code, with a search for lower electronic states, 2 runs (80 to 93 atoms): 157 to 208 s each on 16 vCPUs (AMD EPYC).", "optB88-vdW single point on a slab in our DFT code, with a search for lower electronic states, 2 runs (80 to 93 atoms): 129 to 243 s each on 16 vCPUs (Intel Xeon).", "RPBE single point on a slab in our DFT code, with a search for lower electronic states, 2 runs (80 to 93 atoms): 53 to 153 s each on 16 vCPUs (AMD EPYC, Intel Xeon).", "searches for saddles and their ends with a learned potential, and not DFT (93 atoms): 7 s on one shared H100.", "rev-vdW-DF2 force constants of an adsorbate by finite differences in our DFT code, 3 runs (93 atoms): 935 to 1,299 s each on 16 vCPUs (AMD EPYC, Intel Xeon)."]}